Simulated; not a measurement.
{"fragment": "cyclo[CCHCHCHCH]", "formula": "C5H4", "face": "TaSi₂(10-12)", "about": "Part of a network of reactions for the thermal atomic layer deposition of TaSi2 on itself. The slab was cut from the crystal at rev-vdW-DF2's lattice (a = 4.800, c = 6.586 Å), and is 7.6 Å thick, with its lowest 52% of atoms held and Si outermost. In rev-vdW-DF2 it had the lowest surface energy of 24 endings of 6 low-index faces that aren't polar, each in its smallest cell, at chemical potentials midway between those of the film's equilibria with its two neighbouring solids. In rev-vdW-DF2's tests of this slab with Cl, CO and an adatom, a finer k-mesh than the energies' moved an energy of adsorption by up to 0.009 eV (0.6%), a wider cell (where the site was the same) by 0.01 eV (0.7%), and more held layers by 0.06 eV (3.8%), where the percentages are of those energies' mean size.", "method": "Plane-wave PAW DFT. rev-vdW-DF2 made the structures and vibrations, from starts that learned potentials proposed, and r²SCAN+rVV10, optB88-vdW and RPBE are single points on those structures. optB88-vdW is close kin to rev-vdW-DF2, so their agreement shows little, and RPBE has no dispersion, so it binds large fragments too weakly. A star marks what is adsorbed. Each fragment is alone in its cell on a clean face, where a film that grows is crowded and rough. Energies are electronic, with no zero-point energy unless they say so. The slab is Ta27Si60, with its lowest 45 atoms held, in a cell of 1.53 nm² by 25 Å, with a dipole correction. Its k-mesh is 2×2 shifted for structures and 3×3 shifted for energies, which are extrapolated from a Gaussian smearing of 0.2 eV. Each energy had a search for lower electronic states. rev-vdW-DF2's also tested for a magnet, and the other methods have spin only where it found one. Free molecules and solids were relaxed in rev-vdW-DF2 too, in cells and meshes of their own, and each method has one cutoff for them and the slab. Atoms count as bonded within 1.22 times the sum of their covalent radii plus 0.1 Å, and hollows of different stacking aren't told apart. Wavenumbers are with the slab held still, so by the reduced mass the stretch of a bond to one of its atoms is too low, by up to about half where that atom is much the lighter.", "search": "The learned potential PET-MAD relaxed 112 starts, which were made by docking it at random sites. It then tried 96 changes to the lowest. Another learned potential relaxed 144 more starts. DFT relaxed 5 of the proposed structures.", "known_errors": ["Against 9 binding energies of H, O and small molecules on Ru, Rh and Ir, derived from measurements, the mean absolute error was 0.33 eV (29% of the mean size) in rev-vdW-DF2, 0.49 (43%) in r²SCAN+rVV10, 0.33 (29%) in optB88-vdW and 0.29 (25%) in RPBE. In rev-vdW-DF2, all of them were too strong. RPBE's error is mostly that of NH₃ and two alkanes, which it binds too weakly or not at all. In rev-vdW-DF2, 7 differences between them of over 0.2 eV (0.61 on average) were 25% off, and 100% had the right sign. So rev-vdW-DF2 missed our pass mark (0.2 eV and 25%, with differences under 50% off and 85% right in sign). Trends between faces are barely tested. No measured case had a halogen, a precursor or a large ligand, or was on Mo or a compound.", "A random 75 early fragments were searched again, about three times as hard and from another seed. In rev-vdW-DF2 that found a state over 0.1 eV lower (3% of a mean formation energy) in 6 of them, by at most 0.8 eV. The larger ones among them had had about 50 to 65 starts on PET-MAD, where later ones have 112."], "first_starts_that_became_something_else_on_PET-MAD": {"cyclo[CCHCCHCH]* + H*": 3, "cyclo[CCCHCHCH]* + H*": 1}, "formation_energy_eV": {"reaction": "5 CH4(g) → cyclo[CCHCHCHCH]* + 8 H2(g)", "rev-vdW-DF2": 5.28, "r²SCAN+rVV10": 5.96, "optB88-vdW": 5.26, "RPBE": 6.72, "range": "1.46 eV, 25% of their mean size (0.70 eV without RPBE)", "signs": "agree"}, "in_rev-vdW-DF2": {"bonded": "C to 1 Si and 1 Ta; C to 1 Si; C to 1 Ta", "bonds_to_the_slab_Å": {"C1–Si(s)": [1.87], "C1–Ta(s)": [2.58], "C2–Si(s)": [2.04], "C8–Ta(s)": [2.79]}, "own_bonds_Å": {"C1–C2": 1.51, "C2–H3": 1.09, "C2–C4": 1.46, "C4–H5": 1.09, "C4–C6": 1.37, "C6–H7": 1.09, "C1–C8": 1.42, "C6–C8": 1.44, "C8–H9": 1.09}, "bader_charge_e": -1.3, "bader_charges_e": {"C1": -0.86, "C2": -0.45, "H3": 0.05, "C4": -0.04, "H5": 0.05, "C6": -0.03, "H7": 0.04, "C8": -0.12, "H9": 0.05}, "work_function_eV": {"clean": 4.94, "with_it": 4.58}, "d_band_centre_of_the_bonded_atoms_when_clean_eV": 0.61, "largest_move_of_a_slab_atom_Å": 0.16, "wavenumbers_cm-1": "88 109 207 233 264 314 563 601 742 793 811 820 858 897 977 1005 1045 1085 1179 1218 1336 1360 1484 3051 3113 3130 3145", "poses_and_their_eV_above_it_on_the_structures_mesh": [["C to 1 Si and 1 Ta; C to 1 Si; C to 1 Ta", 0.0], ["C to 1 Si and 1 Ta; C to 1 Ta (×4)", 0.09], ["C to 1 Si and 1 Ta; C to 1 Ta; C to 1 Si", 0.18], ["C to 1 Si and 2 Ta; C to 1 Si and 1 Ta; C to 1 Si (×2); C to 1 Ta", 0.5], ["C to 2 Ta; C to 1 Si (×2); C to 1 Ta (×2)", 0.57]], "structure_Å": "C1 0.00 0.00 0.94; C2 1.16 -0.65 1.65; H3 2.03 -0.05 1.92; C4 0.57 -1.54 2.65; H5 1.14 -2.14 3.34; C6 -0.80 -1.54 2.50; H7 -1.50 -2.14 3.07; C8 -1.16 -0.60 1.47; H9 -2.17 -0.26 1.28; Ta(s) -0.69 -1.28 -1.19; Si(s) 0.24 1.32 -0.37; Si(s) 1.64 -1.78 0.02"}, "run_times": ["a search for a fragment's poses with the learned potential PET-MAD (96 atoms): 1,340 s on 16 vCPUs (Intel Xeon).", "relaxations with a learned potential, and not DFT (96 atoms): 21 s on one shared H100.", "rev-vdW-DF2 relaxation of a slab, 6 runs (87 to 96 atoms): 36 to 307 s each on 16 vCPUs (AMD EPYC, Intel Xeon).", "rev-vdW-DF2 single point on a slab, with a search for lower electronic states, 4 runs (87 to 96 atoms): 24 to 835 s each on 16 vCPUs (AMD EPYC, Intel Xeon).", "r²SCAN+rVV10 single point on a slab, with a search for lower electronic states, 2 runs (87 to 96 atoms): 135 to 694 s each on 16 vCPUs (AMD EPYC, Intel Xeon).", "optB88-vdW single point on a slab, with a search for lower electronic states, 2 runs (87 to 96 atoms): 43 to 76 s each on 16 vCPUs (AMD EPYC).", "RPBE single point on a slab, with a search for lower electronic states, 2 runs (87 to 96 atoms): 48 to 89 s each on 16 vCPUs (AMD EPYC).", "rev-vdW-DF2 force constants of an adsorbate by finite differences in the DFT code, 2 runs (96 atoms): 691 to 1,147 s each on 16 vCPUs (AMD EPYC, Intel Xeon)."]}